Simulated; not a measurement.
{"step": "CH2CCHC* → CHCCHC* + H*", "face": "HfSi(210)", "about": "Part of a network of reactions for the thermal atomic layer deposition of HfSi on itself. The slab was cut from the crystal at rev-vdW-DF2's lattice (a = 6.878, b = 3.778, c = 5.234 Å), and is 6.0 Å thick, with its lowest 42% of atoms held and Si outermost. In rev-vdW-DF2 it had the lowest surface energy of 39 endings of 9 low-index faces that aren't polar, each in its smallest cell, at chemical potentials midway between those of the film's equilibria with its two neighbouring solids. In rev-vdW-DF2's tests of this slab with Cl, CO and an adatom, a finer k-mesh than the energies' moved an energy of adsorption by up to 0.004 eV (0.2%), a wider cell (where the site was the same) by 0.009 eV (0.5%), and more held layers by 0.07 eV (4.1%), where the percentages are of those energies' mean size.", "method": "Plane-wave PAW DFT in our DFT code. rev-vdW-DF2 made the structures and vibrations, from starts that learned potentials proposed, and r²SCAN+rVV10, optB88-vdW and RPBE are single points on those structures. optB88-vdW is close kin to rev-vdW-DF2, so their agreement shows little, and RPBE has no dispersion, so it binds large fragments too weakly. A star marks what is adsorbed. Each fragment is alone in its cell on a clean face, where a film that grows is crowded and rough. Energies are electronic, with no zero-point energy unless they say so. The slab is Hf24Si24, with its lowest 20 atoms held, in a cell of 1.07 nm² by 22.5 Å, with a dipole correction. Its k-mesh is 2×2 shifted for structures and 3×3 for energies, which are extrapolated from a Gaussian smearing of 0.2 eV. Each energy had a search for lower electronic states. rev-vdW-DF2's also tested for a magnet, and the other methods have spin only where it found one. Wavenumbers are with the slab held still, so by the reduced mass the stretch of a bond to one of its atoms is too low, by up to about half where that atom is much the lighter. Reactants and products are each at their lowest found, and apart, from runs that aren't among those timed here. Atoms count as bonded within 1.22 times the sum of their covalent radii plus 0.1 Å, and hollows of different stacking aren't told apart.", "search": "The learned potential PET-MAD began 18 scans and 40 guesses with the bonds half made, and refined the lowest, which it also tried at 24 other places. Another learned potential climbed from 32 copies of the lowest tops. DFT tried 3 of the lowest paths, and a lower one may exist. Moves between sites and conformers are taken to be faster than the step. One calculator jumped between all these structures, which is the likely cause of any warning on its trajectory's energy.", "known_errors": ["Against 15 barriers of small molecules on Ru, Rh, Ir and NiAl, derived from measurements (three are those of functionals that match molecular beams, one of them RPBE), the mean absolute error was 0.41 eV (46% of the mean size) in rev-vdW-DF2, 0.50 (55%) in r²SCAN+rVV10, 0.35 (39%) in optB88-vdW and 0.16 (18%) in RPBE. On average rev-vdW-DF2 put the 7 from the gas 0.56 eV (77%) too low, the 5 splittings on the surface 0.29 eV (31%) too low and the 3 recombinations 0.28 eV (22%) too high. In rev-vdW-DF2, 29 differences between them of over 0.2 eV (0.87 on average) were 58% off, and 86% had the right sign. So rev-vdW-DF2 missed our pass mark (0.2 eV and 25%, with differences under 50% off and 85% right in sign). RPBE met it. Trends between faces are barely tested. No measured case had a halogen, a precursor or a large ligand, or was on Mo or a silicide.", "A random 162 steps were searched again on PET-MAD alone, about three times as hard and from another seed. In rev-vdW-DF2 its top was over 0.1 eV lower (about 14% of a typical barrier) in 24, and that much higher in 11. Only 10 of the lower ones were converged saddles that lead to the products, and those were at most 0.5 eV lower.", "As a test of the program alone, VASP made r²SCAN+rVV10 single points on the same structures for 1099 steps of smaller fragments without spin. Its barriers differed from our DFT code's by a mean 0.004 eV (0.6% of their mean size), and by at most 0.03."], "outcome": "The top is a saddle that was converged on DFT's forces, with a negative curvature along its mode. DFT relaxations from its two sides gave the structures before and after it. Those could stop at 0.05 eV/Å, so either may be a shelf and no true minimum.", "top_above_the_reactants_eV": {"rev-vdW-DF2": 1.36, "r²SCAN+rVV10": 1.47, "optB88-vdW": 1.42, "RPBE": 1.49, "range": "0.13 eV, 9% of their mean size (0.11 eV without RPBE)"}, "reaction_energy_eV": {"rev-vdW-DF2": 0.62, "r²SCAN+rVV10": 0.69, "optB88-vdW": 0.68, "RPBE": 0.74, "range": "0.12 eV, 18% of their mean size (0.07 eV without RPBE)", "signs": "agree"}, "rates": {"about": "By transition-state theory, at kT/h over the highest in free energy of the top and the two sides, with no tunnelling, diffusion or count of equivalent paths. Where two fragments meet, a constant is per site, and is to be multiplied by both coverages. The adsorbate's atoms vibrate harmonically on a rigid slab, with imaginary modes and those under 50 cm⁻¹ raised to that, which understates the entropy of what is loosely bound.", "°C": [200, 300, 400], "forward": {"rev-vdW-DF2_zero_point_change_to_the_top_eV": -0.17, "rev-vdW-DF2_prefactor_over_the_top_at_300_°C_per_s": "8.5e+12", "log10_rate_constant_per_s": {"rev-vdW-DF2": [0.1, 2.4, 4.0], "r²SCAN+rVV10": [-1.0, 1.5, 3.2], "optB88-vdW": [-0.5, 1.9, 3.6], "RPBE": [-1.2, 1.3, 3.1], "range": [1.3, 1.1, 0.9], "range_without_RPBE": [1.1, 0.9, 0.8]}}, "backward": {"rev-vdW-DF2_zero_point_change_to_the_top_eV": -0.04, "rev-vdW-DF2_prefactor_over_the_top_at_300_°C_per_s": "1.3e+13", "log10_rate_constant_per_s": {"rev-vdW-DF2": [5.5, 6.9, 7.9], "r²SCAN+rVV10": [5.1, 6.6, 7.6], "optB88-vdW": [5.6, 6.9, 7.9], "RPBE": [5.5, 6.8, 7.8], "range": [0.5, 0.3, 0.3], "range_without_RPBE": [0.5, 0.3, 0.3]}}}, "in_rev-vdW-DF2": {"apart": {"CH2CCHC*": "C to 2 Hf and 1 Si (×2); C to 1 Hf (×2)", "CHCCHC*": "C to 2 Hf and 1 Si; C to 1 Hf; C to 2 Hf; C to 1 Hf and 1 Si", "H*": "H to 2 Hf"}, "along_the_path": {"before": {"eV_against_the_top_on_the_structures_mesh": -1.35, "parting_C5–H6_Å": 1.1, "bonded": "C to 2 Hf and 1 Si (×2); C to 1 Hf (×2)"}, "top": {"eV_against_the_top_on_the_structures_mesh": 0.0, "parting_C5–H6_Å": 1.78, "bonded": "C to 2 Hf and 1 Si (×2); C to 1 Hf (×2); H to 1 Hf"}, "after": {"eV_against_the_top_on_the_structures_mesh": -0.4, "parting_C5–H6_Å": 2.54, "bonded": "C to 2 Hf and 1 Si (×2); C to 1 Hf (×2); H to 2 Hf"}}, "at_the_top": {"bonds_to_the_slab_Å": {"C1–Si(s)": [2.0], "C1–Hf(s)": [2.15, 2.35], "C2–Hf(s)": [2.44], "C4–Si(s)": [1.96], "C4–Hf(s)": [2.5, 2.53], "C5–Hf(s)": [2.13], "H6–Hf(s)": [1.94]}, "own_bonds_Å": {"C1–C2": 1.41, "C2–H3": 1.1, "C2–C4": 1.45, "C4–C5": 1.43, "C5–H7": 1.09}, "bader_charge_e": -2.8, "bader_charges_e": {"C1": -1.2, "C2": -0.13, "H3": 0.04, "C4": -0.88, "C5": -0.4, "H6": -0.28, "H7": 0.05}, "work_function_eV": {"clean": 4.4, "with_it": 4.44}, "d_band_centre_of_the_bonded_atoms_when_clean_eV": 1.4, "largest_move_of_a_slab_atom_Å": 0.2, "wavenumbers_cm-1": "943i 182 250 288 352 396 429 466 554 632 670 756 816 952 1073 1171 1214 1305 1454 2977 3044", "structure_Å": "C1 0.00 0.00 0.76; C2 -1.18 -0.20 1.50; H3 -1.16 -0.88 2.36; C4 -2.46 0.38 1.13; C5 -3.77 0.15 1.67; H6 -4.70 -1.10 0.83; H7 -3.88 -0.24 2.68; Si(s) 0.05 1.38 -0.69; Hf(s) -1.49 -0.91 -0.82; Hf(s) 1.75 -0.66 -0.30; Hf(s) -4.50 0.45 -0.32; Si(s) -2.24 1.98 0.03"}}, "run_times": ["a search for a fragment's poses with the learned potential PET-MAD (55 atoms): 279 s on 16 vCPUs (Intel Xeon).", "a search for a step's saddles with the learned potential PET-MAD (55 atoms): 481 s on 16 vCPUs (AMD EPYC).", "rev-vdW-DF2 search for a saddle and its ends in our DFT code, with the learned potential PET-MAD choosing the steps, 2 runs (55 atoms): 330 to 809 s each on 16 vCPUs (AMD EPYC, Intel Xeon).", "rev-vdW-DF2 relaxation of a slab in our DFT code (48 atoms): 69 s on 16 vCPUs (Intel Xeon).", "rev-vdW-DF2 single point on a slab in our DFT code, with a search for lower electronic states, 3 runs (48 to 55 atoms): 25 to 620 s each on 16 vCPUs (Intel Xeon).", "r²SCAN+rVV10 single point on a slab in our DFT code, with a search for lower electronic states, 2 runs (48 to 55 atoms): 90 to 165 s each on 16 vCPUs (AMD EPYC, Intel Xeon).", "optB88-vdW single point on a slab in our DFT code, with a search for lower electronic states, 2 runs (48 to 55 atoms): 43 to 50 s each on 16 vCPUs (AMD EPYC).", "RPBE single point on a slab in our DFT code, with a search for lower electronic states, 2 runs (48 to 55 atoms): 24 to 43 s each on 16 vCPUs (AMD EPYC).", "searches for saddles and their ends with a learned potential, and not DFT (55 atoms): 8 s on one shared H100.", "rev-vdW-DF2 force constants of an adsorbate by finite differences in our DFT code, 2 runs (55 atoms): 192 to 263 s each on 16 vCPUs (AMD EPYC)."]}